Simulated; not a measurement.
{"material": "amorphous SiO₂/largely crystalline HfO₂ with an oxide layer of Sn", "family": "dipole layers between amorphous silica and largely crystalline hafnia", "design": {"dopant": "Sn", "codopant": null, "share": 50}, "added_cations_1e14_per_cm2": {"Sn": 7.26}, "method": "Learned potentials made this structure. NEP89 quenched the two films, and PET-MAD relaxed them, and then, with every mass set to 25 u, melted the middle of the stack at 5000 K, held it at 3200 K for 4.5 ps, cooled it to 1400 K in 9 ps and then to 100 K, and relaxed it. r²SCAN at 500 eV (PAW, Γ point, dipole correction) then relaxed it for up to 12 steps, towards 0.12 eV/Å. Atoms tagged 0 stayed where the potentials put them, and those tagged 2 moved as one body. The undoped stacks' and crystalline oxides' values were calculated beforehand in the DFT code, with the same PAW files. A threshold shift is the vacuum step of a blank, which is the same stack with a layer of HfO₂, less this stack's.", "check_against_measurements": "This method missed its check: for six elements, differences between mean shifts were 0.32 V off, where 0.25 was allowed and predicting no change gives 0.44. That supports a large change's direction, and not its size. The other quantities are unchecked. No measured shift was compared for Sn.", "limits": "There is no silicon channel, gate metal or fixed charge, and the layer was put at the interface by hand. The potentials have no explicit long-range electrostatics. PET-MAD's energies favour large dipoles more than r²SCAN's do, so it probably exaggerates differences between layers. The slab's free faces can set its gap. The melt's height is fixed by an assumed volume for each oxide, which the added thickness mostly repeats.", "note": "This is one small glass. Its step scatters from glass to glass by 0.6 to 1.2 V, depending on the layer, so only the mean of many is a prediction. A state's shares are as the DFT code divides it among the atoms, and another division would give other shares.", "zero_of_the_shifts": "The blank only adds HfO₂ to HfO₂, which should shift nothing, yet its vacuum step lies 0.26 ± 0.05 V from that of the stack with no layer, for an unknown cause. So the zero of these shifts is unsure by about that much, and those from the blank were mostly more negative than the measured ones. This layer's mean shift is negative from the blank and positive from the stack with no layer, so the calculation doesn't show which way it moves a threshold.", "threshold_shift_of_all_cells_V": {"mean": -0.005, "standard_error": 0.066, "cells": 121, "mean_from_the_stack_with_no_layer": 0.246}, "r2SCAN": {"vacuum_step_hafnia_less_silica_eV": -0.178, "slab_gap_eV": 1.503, "highest_filled_state_shares": {"O": 0.96, "Si": 0.01, "Hf": 0.01, "Sn": 0.01}, "lowest_empty_state_shares": {"O": 0.57, "Si": 0.05, "Hf": 0.0, "Sn": 0.37}, "threshold_shift_V": -0.788, "largest_force_left_eV_per_angstrom": 0.082, "dopants": {"Sn": {"effective_coordination_number": 4.9, "oxygen_bond_angstrom": 2.03, "share_of_its_oxygens_on_Si": 0.41, "share_of_its_oxygens_on_Hf": 0.56}}, "Si_O_Si_bridges": 40, "oxygens_on_one_Si": 16, "O_O_bonds": 0}, "HSE06_on_that_structure": {"vacuum_step_hafnia_less_silica_eV": -0.226, "slab_gap_eV": 2.594}, "structure_from_the_learned_potentials": {"cell_angstrom": [10.5, 10.5, 29.0], "elements": "O Si Si Si O O O Si O O O O O O O Si O O Si Si O O Si O O Si O O Si O Si O Si O Si O O O Si O O O O O Si Si O O O Si O O O O Si O O Si O O O O O Si O Si O Si Si Si O O O O Hf O O O Hf Hf O Hf O Hf Hf O O Hf O O O O Hf O O O O Hf Hf O O O Hf O O Hf O O O O Hf O Hf Hf O O Hf Hf Hf O O O O O O O O O Hf O O Hf Hf Hf Hf O O O O Hf O O O O O O O O O Sn O Sn O O Sn O Sn O Sn O O O Sn O O Sn O Sn", "tags": "000101011001010100111011011100010111100000010000100101010111101011000101121212111112222212121112122222221121222112121211212212111121221211222111111111111111111111111111", "positions_angstrom": [[7.743, 0.365, 5.474], [9.655, 6.299, 8.092], [7.18, 1.645, 6.349], [8.159, 6.891, 10.855], [1.966, 5.513, 5.676], [2.724, 3.933, 9.591], [10.245, 7.582, 7.307], [2.489, 8.747, 10.133], [8.639, 0.559, 15.234], [6.762, 8.245, 5.279], [7.498, 1.3, 7.927], [9.766, 0.561, 10.624], [8.402, 5.485, 7.442], [8.096, 10.424, 12.464], [0.429, 5.288, 8.014], [1.575, 7.163, 15.034], [3.124, 0.401, 6.7], [3.268, 7.054, 7.438], [2.471, 6.382, 12.015], [2.484, 3.483, 11.117], [6.586, 7.482, 10.995], [9.973, 4.476, 5.722], [4.937, 7.281, 10.827], [9.833, 3.036, 9.853], [5.882, 6.712, 7.267], [9.254, 7.0, 15.474], [6.329, 7.044, 13.721], [7.351, 10.031, 9.995], [1.796, 0.036, 7.57], [5.55, 1.588, 6.149], [4.544, 6.226, 8.025], [1.968, 7.256, 10.679], [3.195, 3.532, 8.117], [9.034, 6.864, 9.494], [4.178, 2.103, 13.204], [3.126, 0.88, 13.196], [9.522, 10.231, 17.904], [1.057, 1.199, 8.464], [6.973, 10.341, 8.476], [4.412, 6.795, 5.14], [4.245, 4.676, 7.642], [9.366, 8.758, 5.288], [4.045, 2.17, 8.225], [5.513, 5.135, 15.561], [7.913, 9.271, 5.868], [8.308, 4.665, 6.045], [7.144, 5.593, 5.241], [2.264, 9.379, 8.616], [1.56, 9.365, 18.227], [2.872, 6.86, 5.86], [5.365, 10.351, 8.118], [4.802, 6.28, 9.584], [7.734, 9.245, 7.517], [4.119, 8.664, 10.442], [6.051, 6.814, 5.655], [1.132, 0.639, 16.12], [7.751, 3.126, 6.019], [8.075, 0.597, 10.956], [1.567, 9.707, 11.065], [4.108, 6.551, 12.017], [3.798, 3.018, 11.888], [1.903, 3.441, 7.105], [1.932, 4.851, 11.835], [0.908, 4.65, 6.582], [1.44, 2.208, 11.004], [6.458, 6.359, 15.218], [0.64, 10.018, 6.599], [0.274, 8.526, 6.108], [4.538, 0.976, 7.267], [0.361, 1.764, 9.878], [1.712, 7.989, 5.47], [8.902, 8.054, 11.808], [8.046, 5.936, 15.337], [2.422, 5.89, 22.039], [10.189, 2.361, 19.77], [10.395, 2.395, 21.832], [8.746, 5.709, 18.163], [2.423, 9.391, 22.042], [4.841, 2.384, 19.674], [4.897, 5.868, 19.766], [9.104, 0.571, 20.214], [10.144, 5.977, 19.696], [6.513, 2.343, 15.707], [3.889, 9.389, 23.439], [6.553, 0.646, 22.337], [7.668, 2.398, 22.04], [5.14, 5.896, 21.855], [6.553, 7.644, 22.338], [0.413, 10.458, 13.678], [5.184, 0.643, 23.812], [6.301, 7.634, 16.264], [7.999, 4.146, 23.856], [10.498, 9.458, 19.662], [4.24, 8.629, 17.774], [8.568, 2.376, 18.328], [7.666, 9.396, 22.042], [9.112, 7.955, 16.786], [3.888, 2.389, 23.439], [9.145, 2.394, 23.42], [10.438, 7.645, 23.787], [7.997, 0.647, 23.855], [10.394, 5.894, 21.832], [3.888, 5.89, 23.437], [5.14, 9.395, 21.856], [1.046, 7.637, 20.143], [2.289, 0.833, 17.864], [2.74, 7.639, 23.856], [1.035, 4.131, 20.237], [2.741, 4.14, 23.855], [5.184, 7.641, 23.812], [1.309, 0.64, 22.32], [6.324, 7.657, 20.069], [2.476, 7.455, 18.238], [1.309, 4.139, 22.317], [3.952, 2.935, 14.579], [2.74, 0.639, 23.86], [4.964, 3.334, 16.207], [9.145, 5.893, 23.42], [2.251, 4.174, 18.626], [8.604, 2.81, 13.22], [10.439, 4.141, 23.788], [9.063, 7.842, 19.564], [10.436, 0.644, 23.788], [5.184, 4.143, 23.813], [3.502, 2.737, 17.718], [5.141, 2.396, 21.856], [3.756, 7.65, 19.934], [6.313, 5.787, 18.313], [4.991, 9.299, 19.589], [1.04, 2.477, 18.231], [2.423, 2.388, 22.041], [9.969, 9.902, 15.937], [1.308, 7.641, 22.317], [9.144, 9.394, 23.42], [7.548, 7.453, 18.242], [7.668, 5.895, 22.04], [3.642, 8.8, 14.515], [6.253, 4.129, 20.291], [7.999, 7.644, 23.854], [6.553, 4.145, 22.338], [10.394, 9.394, 21.832], [5.984, 2.934, 18.117], [1.129, 0.687, 20.127], [3.856, 0.566, 19.289], [9.09, 4.143, 20.078], [0.17, 6.29, 15.235], [9.079, 8.29, 14.385], [1.054, 5.839, 18.272], [6.671, 9.511, 18.173], [2.348, 10.336, 14.659], [6.272, 0.751, 20.125], [7.366, 8.697, 13.452], [8.153, 5.385, 11.435], [3.693, 0.339, 16.299], [4.921, 9.184, 15.955], [3.702, 4.015, 20.072], [7.304, 1.504, 14.153], [3.6, 5.684, 18.241], [10.404, 9.543, 12.089], [5.73, 1.695, 12.964], [6.309, 9.953, 14.562], [2.57, 6.863, 16.23], [8.612, 3.49, 11.416], [1.886, 6.936, 13.418], [7.447, 2.032, 10.747], [7.564, 4.137, 18.72], [1.066, 8.69, 15.274], [7.8, 0.572, 18.715]]}, "structure_after_r2SCAN": {"cell_angstrom": [10.5, 10.5, 29.0], "elements": "O Si Si Si O O O Si O O O O O O O Si O O Si Si O O Si O O Si O O Si O Si O Si O Si O O O Si O O O O O Si Si O O O Si O O O O Si O O Si O O O O O Si O Si O Si Si Si O O O O Hf O O O Hf Hf O Hf O Hf Hf O O Hf O O O O Hf O O O O Hf Hf O O O Hf O O Hf O O O O Hf O Hf Hf O O Hf Hf Hf O O O O O O O O O Hf O O Hf Hf Hf Hf O O O O Hf O O O O O O O O O Sn O Sn O O Sn O Sn O Sn O O O Sn O O Sn O Sn", "tags": "000101011001010100111011011100010111100000010000100101010111101011000101121212111112222212121112122222221121222112121211212212111121221211222111111111111111111111111111", "positions_angstrom": [[7.743, 0.365, 5.474], [9.655, 6.299, 8.092], [7.18, 1.645, 6.349], [8.204, 6.968, 10.826], [1.966, 5.513, 5.676], [2.705, 4.005, 9.556], [10.245, 7.582, 7.307], [2.539, 8.739, 10.125], [8.995, 0.801, 15.15], [6.762, 8.245, 5.279], [7.498, 1.3, 7.927], [9.956, 0.653, 10.551], [8.402, 5.485, 7.442], [8.417, 10.59, 12.378], [0.429, 5.288, 8.014], [2.001, 7.47, 14.943], [3.124, 0.401, 6.7], [3.268, 7.054, 7.438], [2.643, 6.421, 11.973], [2.631, 3.547, 11.098], [6.647, 7.536, 10.829], [9.973, 4.476, 5.722], [5.019, 7.334, 10.769], [10.089, 3.181, 9.848], [5.882, 6.712, 7.267], [9.699, 7.353, 15.304], [6.648, 7.23, 13.562], [7.444, 10.138, 9.992], [1.796, 0.036, 7.57], [5.55, 1.588, 6.149], [4.544, 6.226, 8.025], [2.11, 7.207, 10.601], [3.195, 3.532, 8.117], [9.079, 6.89, 9.473], [4.563, 2.384, 13.042], [3.554, 1.129, 13.043], [10.077, 10.611, 17.758], [1.057, 1.199, 8.464], [6.973, 10.341, 8.476], [4.412, 6.795, 5.14], [4.245, 4.676, 7.642], [9.366, 8.758, 5.288], [4.045, 2.17, 8.225], [5.993, 5.385, 15.463], [7.913, 9.271, 5.868], [8.308, 4.665, 6.045], [7.144, 5.593, 5.241], [2.264, 9.379, 8.616], [2.092, 9.715, 18.039], [2.872, 6.86, 5.86], [5.365, 10.351, 8.118], [4.806, 6.294, 9.568], [7.734, 9.245, 7.517], [4.178, 8.706, 10.397], [6.051, 6.814, 5.655], [1.62, 1.015, 15.993], [7.751, 3.126, 6.019], [8.3, 0.717, 10.841], [1.624, 9.636, 11.12], [4.277, 6.58, 11.99], [4.069, 3.214, 11.706], [1.903, 3.441, 7.105], [2.083, 4.888, 11.879], [0.908, 4.65, 6.582], [1.65, 2.218, 10.999], [6.867, 6.641, 15.091], [0.64, 10.018, 6.599], [0.274, 8.526, 6.108], [4.538, 0.976, 7.267], [0.516, 1.836, 9.894], [1.712, 7.989, 5.47], [8.935, 8.166, 11.715], [8.483, 6.309, 15.148], [3.041, 6.277, 21.851], [10.738, 2.759, 19.596], [11.014, 2.782, 21.644], [9.304, 6.117, 17.957], [3.042, 9.777, 21.854], [5.432, 2.768, 19.517], [5.471, 6.247, 19.598], [9.683, 0.958, 20.049], [10.705, 6.353, 19.517], [6.873, 2.5, 15.592], [4.507, 9.776, 23.251], [7.172, 1.033, 22.149], [8.287, 2.784, 21.852], [5.759, 6.282, 21.667], [7.172, 8.031, 22.15], [0.773, 10.834, 13.6], [5.802, 1.03, 23.624], [6.737, 7.972, 16.048], [8.618, 4.533, 23.668], [11.062, 9.834, 19.496], [4.782, 8.971, 17.643], [9.098, 2.756, 18.155], [8.284, 9.782, 21.854], [9.509, 8.402, 16.524], [4.507, 2.776, 23.251], [9.764, 2.781, 23.232], [11.056, 8.031, 23.599], [8.616, 1.034, 23.667], [11.013, 6.28, 21.644], [4.506, 6.276, 23.249], [5.759, 9.782, 21.668], [1.635, 8.009, 19.951], [2.788, 1.208, 17.766], [3.359, 8.025, 23.668], [1.61, 4.511, 20.058], [3.359, 4.526, 23.667], [5.803, 8.028, 23.624], [1.928, 1.026, 22.132], [6.909, 8.044, 19.894], [3.014, 7.825, 18.144], [1.927, 4.526, 22.129], [4.356, 3.248, 14.398], [3.359, 1.026, 23.672], [5.389, 3.59, 16.049], [9.764, 6.28, 23.232], [2.815, 4.551, 18.468], [8.977, 2.928, 13.119], [11.058, 4.528, 23.6], [9.651, 8.226, 19.347], [11.055, 1.031, 23.6], [5.803, 4.53, 23.626], [4.01, 3.068, 17.558], [5.76, 2.783, 21.668], [4.333, 8.029, 19.807], [6.874, 6.202, 18.132], [5.56, 9.685, 19.44], [1.562, 2.88, 18.054], [3.042, 2.775, 21.854], [10.46, 10.304, 15.795], [1.927, 8.027, 22.13], [9.763, 9.78, 23.232], [8.082, 7.862, 18.089], [8.286, 6.282, 21.852], [4.035, 9.097, 14.335], [6.853, 4.51, 20.098], [8.617, 8.031, 23.666], [7.172, 4.532, 22.15], [11.012, 9.781, 21.644], [6.501, 3.381, 17.93], [1.729, 1.075, 19.881], [4.439, 0.944, 19.105], [9.655, 4.539, 19.865], [0.598, 6.612, 15.205], [9.55, 8.594, 14.087], [1.604, 6.202, 18.105], [7.23, 9.883, 18.016], [2.767, 10.657, 14.524], [6.86, 1.138, 19.94], [7.662, 8.878, 13.335], [8.216, 5.468, 11.428], [4.156, 0.66, 16.125], [5.301, 9.478, 15.787], [4.286, 4.386, 19.893], [7.649, 1.683, 14.034], [4.154, 6.068, 18.093], [10.544, 9.651, 12.279], [6.121, 2.01, 12.803], [6.674, 10.215, 14.387], [3.053, 7.24, 16.1], [8.812, 3.62, 11.341], [2.151, 7.139, 13.327], [7.69, 2.158, 10.623], [8.12, 4.538, 18.5], [1.477, 9.004, 15.096], [8.368, 0.945, 18.545]]}, "run_times": ["melt and quench of 2 cells with the learned potential PET-MAD, 64 runs (168 atoms): 2,210 to 6,397 s each on 4 vCPUs (AMD EPYC, Intel Xeon).", "r²SCAN relaxation, 126 runs (168 atoms): 108 to 1,826 s each on 16 vCPUs (AMD EPYC, Intel Xeon).", "HSE06 single point, 4 runs (168 atoms): 455 to 894 s each on 16 vCPUs (AMD EPYC, Intel Xeon)."]}